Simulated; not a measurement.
{"formula": "BaCa5Te6", "space_group": "C2/m", "property": "phonon spectrum", "method": {"name": "harmonic phonons by finite displacements in r²SCAN+rVV10", "program": "The DFT code for the forces and phonopy 4.13 for the interpolation, with our own scripts for the force constants and sums", "known_error": "In our tests of r²SCAN on insulators without moments, the highest optical frequency at Γ, without any longitudinal shift, was typically 1.3% from the measured one (91 crystals) and the entropy at 298 K 1.2% (62), with nine in ten within about 6 and 4%, but one soft polar mode was 30% too low."}, "notes": ["The force constants are from frozen waves at 6 distinct wavevectors, on a superlattice that is at least 15 Å across.", "The LO–TO splitting is from Born charges and ε∞ found by perturbation theory with r²SCAN.", "The optical frequencies at Γ are without the shift of the longitudinal modes.", "The sums over the modes are given whether or not the crystal survives to each temperature, and leave out anharmonicity and thermal expansion.", "An instability between the calculated wavevectors could be missed, as could a weak one to a uniform strain.", "The Debye temperature is that of a Debye spectrum with the same mean frequency, and can lie far from the usual one, which rests on the sound waves.", "The dispersion's lines are in the reciprocal axes of the conventional cell, and run from Γ up to the wave that doubles the primitive cell. A point with * is interpolated, which is least sure for the lowest branches, and can make a real mode imaginary. At ζ = 0 the longitudinal modes have their shift for that direction.", "Wavevectors q are in the reciprocal axes of the conventional cell. After ≡ comes the shortest equivalent one.", "The values leave out spin–orbit coupling.", "The remaining notes are on the crystal's structure and ground state.", "The gap in r²SCAN+rVV10 is typically 20 to 30% too narrow, by our tests.", "With spin–orbit coupling a gap in r²SCAN+rVV10 is usually too narrow, so it needn't be nearer the real one than the gap without."], "values": {"has_imaginary_modes": false, "highest_frequency_cm-1": 225, "optical_frequencies_at_gamma_cm-1": [66, 69, 69, 76, 78, 78, 80, 81, 85, 90, 95, 98, 100, 111, 114, 116, 118, 119, 130, 136, 143, 145, 147, 151, 152, 154, 157, 163, 172, 179, 186, 190, 215], "highest_longitudinal_frequency_at_gamma_cm-1": 225, "frequencies_at_zone_boundary_cm-1": {"q = (1, 0, 0) ≡ (0, 1, 0)": [42, 46, 52, 53, 65, 66, 72, 74, 78, 80, 81, 81, 83, 90, 91, 91, 108, 114, 116, 119, 120, 131, 138, 146, 147, 148, 152, 152, 158, 159, 164, 179, 189, 191, 210, 215], "q = (1/2, 1/2, 0)": [45, 50, 59, 61, 62, 68, 71, 75, 78, 83, 84, 84, 86, 90, 91, 94, 97, 103, 121, 122, 129, 131, 139, 141, 146, 149, 149, 159, 161, 168, 169, 173, 180, 189, 194, 213], "q = (1/2, 1/2, 1/2)": [48, 50, 54, 55, 59, 60, 63, 64, 75, 79, 82, 83, 90, 92, 94, 103, 108, 115, 116, 117, 121, 130, 139, 145, 147, 147, 151, 154, 156, 158, 171, 175, 187, 192, 193, 218], "q = (1, 0, 1/2) ≡ (0, 1, 1/2)": [50, 50, 58, 58, 66, 66, 67, 68, 73, 76, 80, 83, 87, 96, 96, 97, 108, 108, 117, 121, 131, 134, 135, 139, 146, 149, 149, 160, 160, 164, 170, 176, 182, 183, 188, 208], "q = (0, 0, 1/2)": [53, 54, 56, 57, 67, 68, 71, 76, 78, 78, 78, 80, 80, 89, 92, 97, 104, 105, 118, 121, 128, 132, 134, 138, 147, 150, 154, 157, 160, 162, 170, 177, 181, 191, 199, 224]}, "dispersion_cm-1": {"(ζ, 0, 0)": {"ζ = 0": [0, 0, 0, 66, 69, 70, 76, 78, 78, 80, 81, 85, 90, 95, 98, 100, 111, 115, 116, 118, 120, 132, 136, 143, 146, 147, 151, 155, 157, 161, 172, 179, 181, 186, 215, 216], "ζ = 1/2*": [52, 53, 55, 56, 67, 67, 71, 72, 74, 77, 79, 80, 85, 91, 96, 97, 107, 107, 119, 121, 128, 130, 139, 143, 143, 146, 152, 156, 162, 169, 171, 173, 179, 181, 199, 216], "ζ = 1": [42, 46, 52, 53, 65, 66, 72, 74, 78, 80, 81, 81, 83, 90, 91, 91, 108, 114, 116, 119, 120, 131, 138, 146, 147, 148, 152, 152, 158, 159, 164, 179, 189, 191, 210, 215]}, "(0, ζ, 0)": {"ζ = 0": [0, 0, 0, 66, 69, 70, 76, 78, 78, 80, 81, 85, 90, 95, 98, 100, 111, 114, 116, 118, 119, 130, 136, 145, 147, 151, 152, 155, 157, 158, 163, 179, 186, 190, 214, 215], "ζ = 1/2*": [23, 34, 45, 59, 60, 67, 71, 76, 78, 79, 81, 82, 85, 97, 98, 98, 108, 114, 114, 118, 123, 129, 138, 146, 147, 147, 149, 156, 157, 160, 161, 185, 188, 191, 210, 212], "ζ = 1": [42, 46, 52, 53, 65, 66, 72, 74, 78, 80, 81, 81, 83, 90, 91, 91, 108, 114, 116, 119, 120, 131, 138, 146, 147, 148, 152, 152, 158, 159, 164, 179, 189, 191, 210, 215]}, "(0, 0, ζ)": {"ζ = 0": [0, 0, 0, 66, 69, 70, 76, 78, 78, 80, 81, 85, 90, 95, 98, 100, 111, 114, 116, 118, 120, 130, 136, 143, 147, 148, 151, 155, 157, 161, 172, 179, 186, 189, 199, 224], "ζ = 1/4*": [29, 29, 41, 68, 68, 68, 74, 74, 77, 78, 79, 84, 85, 96, 98, 100, 101, 108, 119, 120, 124, 131, 136, 141, 146, 148, 154, 157, 157, 161, 172, 178, 183, 191, 199, 224], "ζ = 1/2": [53, 54, 56, 57, 67, 68, 71, 76, 78, 78, 78, 80, 80, 89, 92, 97, 104, 105, 118, 121, 128, 132, 134, 138, 147, 150, 154, 157, 160, 162, 170, 177, 181, 191, 199, 224]}}, "density_of_states": {"bin_width_cm-1": 20, "percent_of_modes": [0, 2, 9, 18, 15, 11, 10, 16, 9, 8, 3, 0]}, "mean_frequency_cm-1": 117, "mean_frequency_by_element_cm-1": {"Ba": 94, "Ca": 152, "Te": 91}, "debye_temperature_of_the_mean_frequency_K": 224, "widest_gap_cm-1": 0, "zero_point_energy_meV_per_atom": 21.7, "vibrational_free_energy_meV_per_atom": {"50 K": 21, "100 K": 14, "200 K": -12, "298 K": -50, "600 K": -211, "1000 K": -485}, "vibrational_entropy_J_per_K_mol_atoms": {"50 K": 6.4, "100 K": 17.3, "200 K": 32.4, "298 K": 41.9, "600 K": 59.1, "1000 K": 71.8}, "isochoric_heat_capacity_J_per_K_mol_atoms": {"50 K": 11.5, "100 K": 19.5, "200 K": 23.3, "298 K": 24.2, "600 K": 24.8, "1000 K": 24.9}, "isochoric_specific_heat_at_298_K_J_per_g_K": 0.263, "mean_on_site_force_constant_N_per_m": {"Ba": 83, "Ca": 58, "Te": 70}, "rms_displacement_along_one_axis_at_298_K_Å": {"Ba": 0.105, "Ca": 0.114, "Te": 0.105}, "rms_displacement_along_one_axis_at_0_K_Å": {"Ba": 0.04, "Ca": 0.056, "Te": 0.041}, "rms_displacement_by_axis_at_298_K_Å": {"Ba": {"a": 0.105, "b": 0.105, "c": 0.104}, "Ca": {"a": 0.115, "b": 0.114, "c": 0.114}, "Te": {"a": 0.105, "b": 0.104, "c": 0.105}}}, "structure": {"cell": {"a": 7.926, "b": 13.724, "c": 7.918, "beta": 109.57}, "sites": [["Ba", "2a", 0, 0, 0], ["Ca", "2d", 0, 0.5, 0.5], ["Ca", "4g", 0, 0.3323, 0], ["Ca", "4h", 0, 0.1632, 0.5], ["Te", "4i", 0.2622, 0, 0.7416], ["Te", "8j", 0.2391, 0.3257, 0.7414]], "relaxed_in": "r²SCAN+rVV10", "starting_structure": "a calculated one from the Alexandria database"}, "ground_state": {"method": "r²SCAN+rVV10", "program": "dft", "energy_above_hull_meV_per_atom": 25, "magnetic_order": "none"}, "notes_on_the_results": {"notes": ["The zone's boundary is listed only where a wave doubles the cell. The softest mode there has 58% of its kinetic energy on Te, 30% on Ba and 12% on Ca. Ba moves furthest.", "The spectrum has no gap wider than 6 cm⁻¹."]}, "run_times": {"this_property": ["r²SCAN+rVV10 single point (12 atoms, 4×4×4 k-mesh): 29 s on 4 vCPUs (AMD EPYC).", "r²SCAN+rVV10 single point, 98 runs: from 10 s (12 atoms, 4×4×4 k-mesh) to 37 s (24 atoms, 32 k-points) on 16 vCPUs (AMD EPYC), summing to 36 min.", "r²SCAN DFPT permittivity and Born charges with their ground state (12 atoms, 36 k-points, further k-points of its own for the field's response): 49 s on 16 vCPUs (AMD EPYC).", "phonopy, phonon spectrum and thermal properties from given force constants (12 atoms): 3 s on 4 vCPUs (AMD EPYC).", "phonopy, phonon density of states from given force constants (12 atoms): 2 s on 4 vCPUs (AMD EPYC).", "phonopy, phonon dispersion from given force constants (12 atoms): 2 s on 4 vCPUs (AMD EPYC).", "Together these used 10 vCPU-hours."]}}